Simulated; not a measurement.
{"formula": "BiF5", "space_group": "C2/c", "property": "orbital make-up of the electronic states", "method": {"name": "r²SCAN+rVV10, with Löwdin's projections of the states", "program": "our DFT code", "known_error": "In our tests on 61 crystals, our DFT code and VASP agreed within 0.05 eV on a centre and 1 point on a share nine times in ten, but another choice of orbitals often changes a share by 10 to 60% of itself, and typically moves a centre by 0.1 eV, or by 0.3 for an early metal's d and 0.7 for a metal's p."}, "notes": ["Our DFT code projects the states on free atoms' orbitals, made orthogonal by Löwdin's method, and our own script averages over energy, so counts and shares are approximate.", "A shell's centre is the mean energy of the middle 80% of its filled states, over all its element's atoms, and its marks are the means around their 10% and 90% points. Its count includes its share of the bonds, so a formally empty shell has one too.", "What a shell has below the lowest energy that is counted, as in the 2s bands of N, O and F, is left out, so its count can be short.", "Energies are from the valence-band top, and states are counted down to −12 eV, or −17 for Bi 6s. A shell may have gaps between its marks, so its centre is a mean and needn't be a level. Weight in a distant band can pull a mark far out, and the centre too.", "The shares of the highest filled and the lowest empty state are means over any states that are degenerate with them. Those within 0.3 eV can differ, since a flatter band nearby can outweigh that state.", "The rest of the states lies in shells that aren't named, such as most elements' outer s, or in no orbital, as between the atoms.", "These states are calculated without spin–orbit coupling, which would split Bi 6p.", "The remaining notes are on the crystal's structure and ground state.", "The gap of a halide in r²SCAN+rVV10 is typically 25 to 35% too narrow, by our tests."], "structure": {"cell": {"a": 5.129, "b": 9.486, "c": 7.578, "beta": 104.57}, "sites": [["Bi", "4c", 0.25, 0.25, 0], ["F", "4e", 0, 0.6706, 0.25], ["F", "8f", 0.055, 0.1467, 0.4486], ["F", "8f", 0.1739, 0.412, 0.1401]], "relaxed_in": "r²SCAN+rVV10", "starting_structure": "a calculated one from the Materials Project"}, "values": {"filled_shells": {"Bi 6s": {"electrons_per_atom": 0.9, "centre_eV": -7.78, "lower_mark_eV": -8.3, "upper_mark_eV": -6.6}, "Bi 6p": {"electrons_per_atom": 0.8, "centre_eV": -3.18, "lower_mark_eV": -4.6, "upper_mark_eV": -1.5}, "F 2p": {"electrons_per_atom": 5.5, "centre_eV": -1.33, "lower_mark_eV": -3.6, "upper_mark_eV": -0.3}}, "shares_within_0.3_eV_of_the_valence_band_top_percent": {"F 2p": 99, "the rest": 1}, "shares_within_0.3_eV_of_the_conduction_band_bottom_percent": {"F 2p": 56, "Bi 6s": 39, "Bi 6p": 1, "the rest": 4}, "shares_of_the_highest_filled_state_percent": {"F 2p": 100}, "shares_of_the_lowest_empty_state_percent": {"F 2p": 55, "Bi 6s": 40, "the rest": 4}}, "ground_state": {"method": "r²SCAN+rVV10", "program": "our DFT code", "energy_above_hull_meV_per_atom": 17, "magnetic_order": "none"}, "notes_on_the_results": {"notes": ["The remaining notes are on the crystal's structure and ground state.", "The crystal's relaxation began in space group P2_1/c with 24 atoms in the primitive cell, and ended within 0.03 Å of the higher symmetry of space group C2/c.", "The crystal lies 17 meV per atom above another structure of this formula, a measured one (COD 1537392) in space group I4/m."]}, "run_times": {"this_property": ["Our DFT code, r²SCAN+rVV10 single point with density of states (12 atoms, 144 k-points, 1,352-point k-mesh for the density of states): 24 s on 16 vCPUs (AMD EPYC)."]}}